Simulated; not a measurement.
{"formula": "BaSn2F6", "space_group": "C2/c", "property": "spin–orbit splittings at the band edges", "method": {"name": "r²SCAN with spin–orbit coupling", "program": "dft", "known_error": "In our tests on 11 semiconductors with no atom heavier than tellurium, r²SCAN's split-off energies were typically 5% under the measured ones (in Carrier and Wei, arXiv:cond-mat/0403409), while its gaps are usually too narrow, and its spin splittings have had only one test against measurement (Sakano et al., arXiv:1205.3005)."}, "notes": ["The bands, and so the gap, were made self-consistent with spin–orbit coupling, with no atom moved.", "The crystal has an inversion, which with time reversal keeps every level twofold, so no band's spins are split.", "The remaining notes are on the crystal's structure and ground state.", "The gap of a halide in r²SCAN is typically 25 to 35% too narrow, by our tests."], "structure": {"cell": {"a": 11.524, "b": 9.323, "c": 7.519, "beta": 129.46}, "sites": [["Ba", "4e", 0, 0.1535, 0.25], ["Sn", "8f", 0.1652, 0.4007, 0.0291], ["F", "8f", 0.112, 0.0768, 0.6885], ["F", "8f", 0.1938, 0.3906, 0.4365], ["F", "8f", 0.2481, 0.1611, 0.1347]], "relaxed_in": "r²SCAN", "starting_structure": "a calculated one from the Alexandria database"}, "values": {"r²SCAN_gap_without_the_coupling_eV": 3.73, "r²SCAN_gap_with_the_coupling_eV": 3.72, "valence_top_at": "Γ", "conduction_bottom_at": "Γ", "valence_spin_splitting_meV": 0, "valence_spin_splitting_coefficient_α_eV_Å": 0, "conduction_spin_splitting_meV": 0, "conduction_spin_splitting_coefficient_α_eV_Å": 0}, "ground_state": {"method": "r²SCAN", "program": "dft", "energy_above_hull_meV_per_atom": 30, "magnetic_order": "none"}, "notes_on_the_results": {"notes": ["Without the coupling, neither edge is a threefold level that lies clear of the other bands, so no split-off energy is given.", "The remaining notes are on the crystal's structure and ground state.", "Another structure of this formula, one built by analogy in space group P-1, lies 24 meV per atom below the crystal."]}, "run_times": {"this_property": ["r²SCAN+SOC single point with band energies (18 atoms, 3×3×3 k-mesh, with a search for the band edges over many further k-points): 19 s on 16 vCPUs (AMD EPYC)."]}}